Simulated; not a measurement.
{"formula": "BiPO4", "space_group": "P2_1/m", "property": "large polarons", "method": {"name": "r²SCAN, by Fröhlich's model and Feynman's solution of it, from the band masses, the Born charges and the vibrations at Γ", "program": "dft", "known_error": "In our tests on six simple semiconductors and halides, the electrons' coupling lay within 20% of the value that follows from measurements in five (listed by Devreese, arXiv:cond-mat/0004497) and was half of it in CuCl (whose measured phonon we took from memory), and holes, edges of d or f bands and compounds of Pb, Bi or Po weren't tested."}, "notes": ["Spin–orbit coupling is left out. Where the edge is made of the p, d or f levels of Bi, it can change a mass severalfold, and the other values change with the mass.", "Masses are in electron masses, at the polar phonons' energy from each band edge, and α is the Fröhlich coupling. The model leaves out short-range forces, which can trap a carrier whatever its α.", "Here k is in the reciprocal vectors of the cell that is given.", "The remaining notes are on the crystal's structure and ground state.", "With spin–orbit coupling a gap in r²SCAN is usually too narrow, so it needn't be nearer the real one than the gap without."], "caution": "Some of these results are doubtful; see the notes after them.", "values": {"electron_frohlich_coupling": null, "electron_polaron_binding_meV": null, "electron_polaron_mass_m_e": null, "hole_frohlich_coupling": 3.53, "hole_polaron_binding_meV": 195, "hole_polaron_mass_m_e": 2.5, "mean_longitudinal_polar_phonon_meV": 52}, "structure": {"cell": {"a": 4.729, "b": 7.104, "c": 4.883, "beta": 96.69}, "sites": [["Bi", "2e", 0.1628, 0.25, 0.1396], ["P", "2e", 0.6934, 0.25, 0.6258], ["O", "2e", 0.3676, 0.25, 0.6048], ["O", "2e", 0.764, 0.25, 0.3238], ["O", "4f", 0.174, 0.5801, 0.2095]], "relaxed_in": "r²SCAN", "starting_structure": "a measured one from the Crystallography Open Database"}, "ground_state": {"method": "r²SCAN", "program": "dft", "energy_above_hull_meV_per_atom": 0, "magnetic_order": "none"}, "notes_on_the_results": {"notes": ["ε∞ is 3.79 and ε₀ is 22.5, and 1/ε∞ − 1/ε₀, as a mean over directions, is 0.214. The longitudinal polar modes that screen most lie between 27 and 140 meV. One mean stands for them only roughly.", "Electrons, at the zone-boundary point k = (0, 0, 0.5): the conductivity mass is 0.52, and α uses ⟨√m⟩² = 0.57. Summed over the polar modes, α is 2.78, and with a mean phonon of 52 meV the length √(ħ/2mω) is 11.3 Å. The polaron is bound by 151 meV, and its mass is 1.0. With the band's anisotropy, the coupling is taken to add to the polaron's mass as α = 3.07 would in a round band. By direction and band, the masses run from about 0.31 to 1.4 or more, so one mass stands for them only roughly. None of these numbers for the electrons counts as a value, since in r²SCAN another valley at the zone-boundary point k = (0.5, 0, 0), or a flat stretch of the band, lies within 0.05 eV of their edge, and the model leaves that out.", "Holes, at the zone-boundary point k = (0, 0.5, 0.5): the conductivity mass is 0.92, and α uses ⟨√m⟩² = 0.95, over 2 bands. Summed over the polar modes, α is 3.53, and with a mean phonon of 52 meV the length √(ħ/2mω) is 8.7 Å. The polaron is bound by 195 meV, and its mass is 2.5. With the band's anisotropy, the coupling is taken to add to the polaron's mass as α = 4.14 would in a round band. The bands' mixing, which is left out, would make the polaron heavier. By direction and band, the masses run from about 0.40 to 3.3 or more, so one mass stands for them only roughly.", "The remaining notes are on the crystal's structure and ground state.", "Without spin–orbit coupling, a wide gap in r²SCAN of an oxide of Bi is typically within about 10% of the measured edge of absorption."]}, "run_times": {"this_property": ["r²SCAN DFPT Γ-point phonons, permittivity and Born charges with their ground state (12 atoms, 60 k-points, 60-point k-mesh for the density and further k-points of its own for the field's response): 22 s on 16 vCPUs (AMD EPYC).", "r²SCAN single point with band energies, 2 runs (12 atoms, 60 k-points, bands at 105 k-points): 7 to 8 s each on 16 vCPUs (AMD EPYC).", "r²SCAN single point with band energies, 4 runs (12 atoms, 60 k-points): from 5 s (bands at 5 k-points) to 10 s (bands at 20 k-points) on 4 vCPUs (AMD EPYC), summing to 30 s.", "Together these used 12 vCPU-minutes."]}}